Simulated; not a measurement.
{"series": "Loss of X from InF2X as a radical, in the gas", "what_changes": "the ligand X", "about": "These values are gathered from the members' own records, and the series may have further members that aren't given here. A pair of members is compared in the methods that have both. The methods disagree on it if two put it in opposite orders, each by more than any stated margin, and it's otherwise too close to tell if one is within that margin. Signs are counted likewise. A percentage is null where the mean size is within the margin. Agreement between methods doesn't show that they're right.", "quantities": [{"quantity": "the reaction's enthalpy at 298 K, in kJ/mol", "methods_and_checks": ["Single points, in Gaussian bases, on PBE0-D3(BJ) structures, with shared vibrational and spin–orbit terms. CCSD(T) is in a triple-zeta basis, with MP2's correction to quadruple zeta. A member may never have been made. The check that follows covers only the members that are marked as within it. On 36 measured main-group bond enthalpies (nearly all to H, halogens or alkyls, and none of them to Ga or In), ωB97M-V is off by a mean of 10 kJ/mol (3.1%), and passes the marks that were set beforehand."], "members": [{"member": "InHF2 (X = H)", "ωB97M-V": 291.6, "PBE0-D3(BJ)": 275.0, "r²SCAN-D4": 276.0, "ωB97M(2)": 287.6, "CCSD(T)": 291.2}, {"member": "InMeF2 (X = Me)", "ωB97M-V": 270.8, "PBE0-D3(BJ)": 258.5, "r²SCAN-D4": 240.8, "ωB97M(2)": 270.3, "CCSD(T)": 269.3}, {"member": "InF3 (X = F)", "ωB97M-V": 425.8, "PBE0-D3(BJ)": 409.1, "r²SCAN-D4": 417.9, "ωB97M(2)": 424.4, "CCSD(T)": 424.9}, {"member": "InF2Cl (X = Cl)", "ωB97M-V": 354.7, "PBE0-D3(BJ)": 345.7, "r²SCAN-D4": 345.9, "ωB97M(2)": 351.1, "CCSD(T)": 348.2}, {"member": "InF2(OH) (X = OH, hydroxo)", "ωB97M-V": 334.4, "PBE0-D3(BJ)": 319.4, "r²SCAN-D4": 319.2, "ωB97M(2)": 338.6, "CCSD(T)": 338.2}], "agreement": {"margin": 4.0, "all methods": {"on_each_member's_sign": {"agree": 5, "disagree": 0}, "on_each_pair's_order": {"agree": 10, "disagree": 0}}, "PBE0-D3(BJ) against ωB97M-V": {"on_each_member's_sign": {"agree": 5, "disagree": 0}, "on_each_pair's_order": {"agree": 10, "disagree": 0}, "mean_difference": -13.9, "mean_absolute_difference_as_percent_of_the_mean_size": 4.1, "mean_absolute_difference_in_changes_between_members_as_percent_of_their_mean_size": 5.3}, "r²SCAN-D4 against ωB97M-V": {"on_each_member's_sign": {"agree": 5, "disagree": 0}, "on_each_pair's_order": {"agree": 10, "disagree": 0}, "mean_difference": -15.5, "mean_absolute_difference_as_percent_of_the_mean_size": 4.6, "mean_absolute_difference_in_changes_between_members_as_percent_of_their_mean_size": 13.7}, "ωB97M(2) against ωB97M-V": {"on_each_member's_sign": {"agree": 5, "disagree": 0}, "on_each_pair's_order": {"agree": 10, "disagree": 0}, "mean_difference": -1.06, "mean_absolute_difference_as_percent_of_the_mean_size": 0.8, "mean_absolute_difference_in_changes_between_members_as_percent_of_their_mean_size": 5.2}, "CCSD(T) against ωB97M-V": {"on_each_member's_sign": {"agree": 5, "disagree": 0}, "on_each_pair's_order": {"agree": 10, "disagree": 0}, "mean_difference": -1.1, "mean_absolute_difference_as_percent_of_the_mean_size": 0.8, "mean_absolute_difference_in_changes_between_members_as_percent_of_their_mean_size": 5.8}}}, {"quantity": "the length of the bond that breaks, in Å", "methods_and_checks": ["Relaxed in PBE0-D3(BJ), in the DFT code. On 33 measured gas-phase bond lengths, PBE0-D3(BJ) is off by a mean of 0.009 Å (0.5%), and passes the marks that were set beforehand."], "members": [{"member": "InHF2 (X = H)", "PBE0-D3(BJ)": 1.682}, {"member": "InMeF2 (X = Me)", "PBE0-D3(BJ)": 2.118}, {"member": "InF3 (X = F)", "PBE0-D3(BJ)": 1.919}, {"member": "InF2Cl (X = Cl)", "PBE0-D3(BJ)": 2.278}, {"member": "InF2(OH) (X = OH, hydroxo)", "PBE0-D3(BJ)": 1.956}]}]}